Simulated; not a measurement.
{"formula": "HgSc2S4", "space_group": "Fd-3m", "property": "band gap under pressure", "method": {"name": "r²SCAN, from cells of slightly less and more volume with the shape and atoms relaxed, at 0 K", "program": "dft", "known_error": "In our tests of r²SCAN on nine mostly stiff crystals without moments, the gap's dE/d ln V was on average 1.0 eV from the measured one and its dE/dP 7 meV per GPa, though a soft crystal's error per GPa can be many times that."}, "notes": ["The slopes leave out spin–orbit coupling, which can change them."], "caution": "Some of these results are doubtful; see the notes after them.", "structure": {"origin_choice": 2, "cell": {"a": 10.793}, "sites": [["Hg", "8a", 0.125, 0.125, 0.125], ["Sc", "16d", 0.5, 0.5, 0.5], ["S", "32e", 0.2609, 0.2609, 0.2609]], "relaxed_in": "r²SCAN", "starting_structure": "a calculated one, made by putting other elements into a structure from the Materials Project or the Crystallography Open Database and relaxing it with the learned potential PET-OMat"}, "values": {"gap_slope_with_pressure_meV_per_GPa": -12.0, "gap_slope_with_log_volume_eV": 0.91, "least_direct_gap_slope_with_log_volume_eV": 0.91, "hydrostatic_bulk_modulus_GPa": 75.9}, "ground_state": {"method": "r²SCAN", "program": "dft", "energy_above_hull_meV_per_atom": 0, "band_gap_eV": 0.54, "band_gap_with_spin_orbit_eV": 0.52, "magnetic_order": "none"}, "notes_on_the_results": {"notes": ["With 2% less and more volume (steps of 0.02 in ln V), and the shape and atoms relaxed, the pressure changes by +1.58 and −1.45 GPa, which is a bulk modulus of 75.9 GPa.", "The r²SCAN gap changes by −21 meV when squeezed and by +16 meV when stretched, so dE/d ln V is 0.91 eV and dE/dP is −12.0 meV per GPa.", "The gap stays direct, so the least direct gap has nearly the same slope.", "A slope of under 1 eV in the volume is within the method's error, so even its sign is unsure.", "The remaining notes are on the crystal's structure and ground state.", "Without spin–orbit coupling, a narrow gap in r²SCAN of a compound of Sb, Te, Hg or Tl can be too wide as well as too narrow."]}, "run_times": {"this_property": ["r²SCAN relaxation in a fixed cell, 2 runs (14 atoms, 5×5×5 k-mesh): 6 s (3 steps) and 9 s (2 steps) on 16 vCPUs (Intel Xeon).", "r²SCAN relaxation in a fixed cell (14 atoms, 5×5×5 k-mesh, 3 steps): 15 s on 4 vCPUs (Intel Xeon).", "r²SCAN single point with band energies, 3 runs (14 atoms, 4×4×4 k-mesh, bands at 8 k-points): 10 s each on 4 vCPUs (Intel Xeon), summing to 30 s.", "Together these used 7.0 vCPU-minutes."]}}